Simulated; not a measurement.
{"formula": "C2H9BKN", "space_group": "P2_1/c", "property": "point defect", "of": {"defect": "N vacancy"}, "method": {"name": "r²SCAN+rVV10 supercell at one k-point, searched from several starting structures in PBEsol, corrected for its size, and set against HSE06's band edges", "program": "VASP 6.6.1, with our DFT code for the band edges and the permittivity, and pydefect 0.10.1 for the correction", "known_error": "Seven anion vacancies' levels were 0.6 eV from measured ones on average; formation energies were 0.5 eV off for Schottky and Frenkel pairs, nearly all in halides, and a like calculation of neutral oxygen vacancies was 0.8 eV off."}, "notes": ["Charges from +3 to −1 were calculated, in a supercell of 112 atoms whose images lie 10.7 Å apart. There, at one mean-value k-point, away from Γ, VASP relaxed 14 defect structures with PBEsol, and then, with r²SCAN+rVV10, the best at each charge that the defect held. A relaxation stops, often at its first step in the second functional, once it is predicted to gain under 4 meV more in the first or 8 meV in the second, and that gain is counted. One that runs out of steps may have up to 50 meV left. The size correction (after Kumagai and Oba) uses a static permittivity of 3.4 to 3.7 by axis.", "The remaining notes are on the crystal's structure and ground state.", "The gap in r²SCAN+rVV10 is typically 20 to 30% too narrow, by our tests."], "caution": "Some of these results are doubtful; see the notes after them.", "values": {"host_band_gap_eV": 5.02, "stable_charges": [1, 0, -1], "transition_levels": [{"charges": "+1/0", "above_valence_band_eV": 1.43, "below_conduction_band_eV": 3.59}, {"charges": "0/-1", "above_valence_band_eV": 3.29, "below_conduction_band_eV": 1.73}], "formation_energy_with_fermi_level_at_valence_band_top_eV": {"+1": -0.91, "0": 0.51, "-1": 3.8}, "formation_energy_with_fermi_level_in_mid_gap_eV": 0.51, "growth_for_these_energies": {"chemical_potentials_from_elements_at_0_K_eV": {"N": -1.63}, "in_equilibrium_with": ["the phases into which the crystal would decompose, in its place", "solid BN from the Materials Project", "solid CH₄ from the Materials Project", "solid KH from the Materials Project", "solid KC₈ from the Materials Project", "solid KBH₄ from the Materials Project"]}, "opposite_growth": {"chemical_potentials_from_elements_at_0_K_eV": {"N": -1.29}, "in_equilibrium_with": ["the phases into which the crystal would decompose, in its place", "solid CH₄ from the Materials Project", "solid KH from the Materials Project", "solid KC₈ from the Materials Project", "solid K₅H(CN₂)₂ from the Materials Project"], "adds_to_formation_energy_eV": 0.34}, "unpaired_electrons": {"+1": 0, "0": 1, "-1": 0}, "capture_of_a_carrier": {"charge_before": -1, "captures": "hole", "zero_phonon_line_eV": 3.29, "relaxation_energy_eV": 1.62, "mean_phonon_energy_meV": null, "huang_rhys_factor": null, "classical_barrier_to_nonradiative_capture_eV": null, "emission_peak_if_radiative_eV": 1.67, "emission_width_at_300_K_eV": 0.92}}, "structure": {"cell": {"a": 10.645, "b": 5.347, "c": 9.373, "beta": 95.32}, "sites": [["K", "4e", 0.1387, 0.0264, 0.1841], ["B", "4e", 0.1524, 0.4984, 0.3454], ["C", "4e", 0.3493, 0.1884, 0.9624], ["C", "4e", 0.3632, 0.5868, 0.2664], ["N", "4e", 0.2856, 0.0976, 0.8294], ["H", "4e", 0.092, 0.1617, 0.905], ["H", "4e", 0.0971, 0.5396, 0.2257], ["H", "4e", 0.1509, 0.6958, 0.4172], ["H", "4e", 0.2925, 0.1671, 0.5081], ["H", "4e", 0.3201, 0.6427, 0.1606], ["H", "4e", 0.3679, 0.039, 0.0438], ["H", "4e", 0.377, 0.7578, 0.3333], ["H", "4e", 0.4413, 0.2296, 0.4459], ["H", "4e", 0.4572, 0.5125, 0.2519]], "relaxed_in": "r²SCAN+rVV10", "starting_structure": "a measured one from the Crystallography Open Database"}, "ground_state": {"method": "r²SCAN+rVV10", "program": "our DFT code", "energy_above_hull_meV_per_atom": 138, "magnetic_order": "none"}, "notes_on_the_results": {"notes": ["Aligned by the mean electrostatic potential, HSE06's valence-band top lies 0.60 eV below r²SCAN+rVV10's, and its conduction-band bottom 0.37 eV above r²SCAN+rVV10's, whose gap is 4.05 eV with the supercell's settings. Unless it is said below, a deep level stays put while those edges move, so its depth changes by that edge's shift.", "At a charge of +1, one H atom nearby moves 1.5 Å towards the site, and then has 1 C at 1.16 Å, while one other H atom moves 1.0 Å, and two C have formed a bond of 1.51 Å. At a charge of 0, with one unpaired electron and 68% of the atoms' spin on one B, one H atom nearby moves 1.4 Å towards the site, and then has 1 C at 1.10 Å, while 3 other H atoms move 0.8 to 1.2 Å, and two C have formed a bond of 1.52 Å. At a charge of −1, one H atom nearby moves 1.6 Å towards the site, and then has 1 C at 1.10 Å, while 3 other H atoms move 0.8 to 1.1 Å.", "By these energies the crystal can't form from H₂ and N₂ at 1000 K and 1 bar (−0.71 eV for H and −1.03 eV for N), so, of the growths that its competing phases allow, the one that needs the least of those gases is taken, whether or not it is the best. These energies put the crystal 138 meV per atom above its competing phases of other formulas, so it is taken as level with them, which narrows the chemical potentials' range or fixes them.", "At a charge of −1 the defect can capture a hole from the valence-band top, which frees 3.29 eV. The atoms then rearrange, by 13.6 amu^½ Å in mass-weighted distance, and give 1.62 eV to phonons, so the emission peaks at 1.67 eV. Of that relaxation, 0.23 eV is the correction for the cell's size, mostly for the ions' polarisation beyond it. The motion and its forces are only those within the cell. An atom moves by 1.5 Å or more, so that distance is too long if a like site lies nearer. By the forces that set off that motion, the phonons' mean energy is 88 meV, and so the Huang–Rhys factor is 18. That makes the band 0.89 eV wide at half its height in the cold, and 0.92 eV at 300 K. The two states' parabolas cross 0.43 eV up, which is the classical barrier to capture without light. Any error in HSE06's gap passes into these energies. One pair of parabolas doesn't describe so long a move, so the phonons' energy, the Huang–Rhys factor and the barrier can't be trusted. The hole is taken from its band's edge, though by this method it first traps itself in this crystal, by 0.76 eV, which would lower the zero-phonon line by as much. In our tests in GaN, this method's emission peaks were 0.15 to 0.9 eV too low.", "With the Fermi level less than 0.91 eV above the valence-band top, or less than 1.22 eV below the conduction-band bottom, its energy is below zero, so it would form until it had pushed the Fermi level back. No growth is in equilibrium with so unstable a crystal. Its own atoms' chemical potentials are on average 0.14 eV higher than those that are used, and one element's may be many times that, which would shift the formation energies, but not the levels.", "Only the nearest neighbours are listed, so longer bonds may be left out. HSE06 often makes so wide a gap too narrow, by a few tenths of an eV or, in the widest, by over 2 eV, so levels may lie further from one edge or both than is given, and one just inside the true gap may be missed. The edges' error also passes into the formation energies of charged states, and of those with a shallow or localised carrier.", "The remaining notes are on the crystal's structure and ground state.", "Its volume ends 7% smaller than in the measured structure from which it began. The calculation leaves out thermal and zero-point expansion."]}, "run_times": {"this_property": ["Our DFT code, r²SCAN single point, 2 runs (56 atoms): 7 s (24 k-points) and 13 s (80 k-points) on 16 vCPUs (AMD EPYC).", "Our DFT code, r²SCAN single point with band energies, 2 runs (56 atoms, 24 k-points): 8 s (bands at 10 k-points) and 13 s (bands at 55 k-points) on 16 vCPUs (AMD EPYC).", "Our DFT code, HSE06 single point (56 atoms, 12 k-points): 68 s on 16 vCPUs (AMD EPYC).", "Our DFT code, r²SCAN single point with band energies (56 atoms, 48 k-points, bands at 4 k-points): 26 s on 16 vCPUs (Intel Xeon).", "Our DFT code, r²SCAN DFPT Γ-point phonons, permittivity and Born charges with their ground state (56 atoms, 24 k-points, further k-points of its own for the field's response): 1.8 min on 16 vCPUs (Intel Xeon).", "pydefect, finite-size charge corrections, 14 runs: 2 to 3 s each on 4 vCPUs, summing to 30 s.", "Its runs, timed or not, include those on the perfect crystal, and any on an element, but not those behind its hull of competing phases."]}}